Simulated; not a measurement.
{"material": "amorphous Si₃N₄", "defect": "Au in place of Si", "method": "These results are calculated by density functional theory, in the hybrid HSE06 unless a key names another functional. The film is modelled by 6 periodic cells, with no surface, which were chosen from 32 for a low energy, a wide gap and few dangling bonds. First learned NEP potentials quenched them from the melt at about 20 K/ps and a chosen density, with springs against gas molecules, and the learned PET-MAD-S 1.6 annealed those. r²SCAN then aged each by keeping whichever of over 100 local disturbances lowered it, and r²SCAN+rVV10 relaxed it to zero stress. Plain r²SCAN then relaxed its atoms once more. Each site is a random Si atom of a cell. The film only relaxes about the defect, and isn't melted or annealed with it, so an impurity that was there during growth may be bonded otherwise. Our plane-wave PAW DFT code relaxed each charge at fixed volume and spin, first in r²SCAN (500 eV) from distorted starts and from the neighbouring charges' structures, and then in HSE06 (450 eV) from the best of those, at Γ. Spin–orbit coupling and zero-point motion are left out. Charged cells have Kumagai and Oba's correction, and vertical levels that of Gake et al., both in our own code, with the film's dielectric constants from perturbation theory in r²SCAN, at Γ in one to three of its cells.", "known_error": "In our tests, mostly on vacancies, H and main-group guests in oxides and nitrides, a site's thermodynamic level in HSE06 moved by 0.05 eV in VASP at the same structures (root mean square), by 0.2 in a cell four times as large, and by 0.2 with 60% more starts, which moved a mean of six sites by 0.1. Most hardly moved, and a few by 1 eV or more. Those starts moved HSE06's vertical levels by 0.4 eV, and formation energies in both HSE06 and r²SCAN by 0.2, apart from two sites in Si₃N₄. Where we compared them, HSE06's gaps of such cells lay from about 1.5 eV under measured ones (SiO₂ and AlN) to about 1 over (Nb₂O₅), so whether a level near an edge is in a real film's gap isn't settled.", "check_against_measurements": "We found no measured level of an identified defect in an amorphous nitride. In HSE06, eleven vertical levels in amorphous oxides were 0.9 eV from measured absorption, photoemission and detrapping energies (root mean square), which misses our bar of 0.6, though an absorption also has the attraction that these leave out. The error in a change was 1.2 eV, against 2.1 for predicting none. HSE06's thermodynamic levels in two silicate glasses failed against redox potentials in melts: under 80% of pairs were in order, and changes were worse than predicting none. A melt compensates each charge and these cells don't, and the errors follow the defect's charge, by about 1 eV for each unit.", "definitions": "A level is the Fermi level at which two relaxed charges are equal in energy, whatever barrier lies between them. A vertical level keeps the atoms of its first charge, and has no attraction between electron and hole. Each method's edges are its own highest filled and lowest empty levels of the same cell with nothing added. They can be tail states, and they and the film's own traps can lie on the miscoordinated atoms that a fast quench leaves. U is the level at which a charge gains an electron less that at which it loses one. It is given only at sites where every carrier is on or beside the defect, and the spin on the Au changes in both steps with no bond between anions made or broken, so its mean needn't be the difference of the mean levels. A carrier counts as spread if under about half of it lies in a sphere of 15 atoms' volume. So small a cell can't hold a shallow, hydrogen-like state. A state with no unpaired electron is spin-restricted. Each method has its own state of each charge, which is the lowest that it found, except that one with a spread carrier has to be 0.7 eV lower to count, and one with a carrier trapped elsewhere 0.5 eV. Charges that weren't tried can be lower, as the film itself can trap further carriers. A bond is any contact within 0.45 Å of the covalent radii's sum that no third atom bridges at over 80°. Formation energies have the Fermi level at the method's own valence edge, and exchange atoms with fcc Au and Si. They leave out what the glass itself gained, where undoing the defect shows a gain. If the Au held all the change, its formal valence would be the charge plus 4. An atom's spin or share is that in its Voronoi cell.", "charges_tried": ["0", "−1", "−2", "−3"], "site": "2 of 6", "place_angstrom": [7.93, 2.86, 7.65], "bonds_of_the_Si_that_was_there_in_r2scan": "N at 1.67, N at 1.69, N at 1.76, N at 1.77 Å", "the_host_cells_atoms_by_number_of_bonds_in_r2scan": {"N": {"2": 1, "3": 60, "4": 3}, "Si": {"4": 46, "5": 2}}, "structure_before_relaxing_made_from_the_r2scan_host": {"lattice_angstrom": [[10.619, -0.158, -0.106], [-0.158, 10.69, -0.141], [-0.106, -0.141, 10.479]], "positions_angstrom": {"N1": [0.55, 4.46, 7.62], "N2": [4.6, 6.64, 1.6], "N3": [0.06, 0.04, 9.48], "N4": [8.17, 7.61, 5.54], "N5": [5.01, 1.41, 7.91], "N6": [9.99, 6.92, 7.73], "N7": [3.79, 0.19, 2.84], "N8": [1.54, 6.43, 2.78], "N9": [5.34, 2.45, 2.53], "N10": [9.63, 4.79, 9.61], "N11": [8.57, 9.39, 0.23], "N12": [2.85, 2.61, 3.83], "N13": [8.96, 4.4, 1.33], "N14": [6.06, 8.9, 1.23], "N15": [9.39, 5.34, 3.94], "N16": [0.97, 1.73, 7.36], "N17": [8.9, 1.53, 7.37], "N18": [7.3, 2.91, 9.3], "N19": [1.65, 4.62, 5.12], "N20": [2.07, 8.1, 8.61], "N21": [0.48, 9.07, 1.73], "N22": [0.34, 3.34, 2.8], "N23": [2.88, 5.61, 7.9], "N24": [4.03, 3.67, 6.18], "N25": [1.42, 6.94, 6.08], "N26": [4.28, 9.87, 5.14], "N27": [3.47, 9.45, 0.34], "N28": [5.15, 1.53, 4.97], "N29": [1.36, 10.52, 4.1], "N30": [-0.05, 8.21, 4.43], "N31": [8.09, 2.64, 3.16], "N32": [10.11, 2.69, 4.92], "N33": [9.4, 1.93, 0.3], "N34": [3.03, 3.09, 8.62], "N35": [6.72, 2.96, 6.47], "N36": [8.3, 8.12, 2.8], "N37": [1.63, 1.11, 1.49], "N38": [6.93, 7.29, 7.66], "N39": [3.98, 5.3, 3.74], "N40": [2.85, 8.22, 4.15], "N41": [4.43, 7.19, 9.51], "N42": [4.89, 9.41, 8.45], "N43": [5.58, 4.73, 8.1], "N44": [5.77, 7.71, 4.06], "N45": [2.2, 6.57, 0.4], "N46": [4.1, 1.62, 0.25], "N47": [9.72, 0.06, 5.54], "N48": [6.36, 5.55, 5.37], "N49": [7.35, 0.08, 9.34], "N50": [6.81, -0.2, 6.52], "N51": [6.74, 5.3, 2.7], "N52": [0.83, 9.57, 6.78], "N53": [9.88, 0.44, 2.74], "N54": [7.0, 0.95, 1.13], "N55": [2.98, 3.95, 1.55], "N56": [4.83, 7.48, 6.45], "N57": [7.17, 5.92, -0.07], "N58": [9.87, 6.99, 0.83], "N59": [8.34, 4.55, 7.32], "N60": [5.41, 4.22, 0.36], "N61": [8.78, 9.35, 7.65], "N62": [2.68, 0.18, 8.81], "N63": [6.59, 10.54, 3.47], "N64": [0.72, 2.88, 10.04], "Si65": [0.19, 9.79, 5.16], "Si66": [4.62, 8.1, 0.63], "Si67": [0.58, 10.62, 2.52], "Si68": [3.36, 0.32, 1.18], "Si69": [1.91, 2.86, 2.38], "Si70": [5.16, 2.37, 6.41], "Si71": [6.01, 0.01, 8.06], "Si72": [3.22, 4.07, 4.69], "Si73": [8.54, 7.73, 7.23], "Si74": [5.89, 0.03, 5.09], "Si75": [6.84, 1.52, 2.72], "Si76": [4.31, 8.19, 5.04], "Si77": [7.69, 1.59, 10.31], "Si78": [8.51, -0.06, 6.72], "Si79": [5.98, 5.63, 1.19], "Si80": [5.6, 5.83, 3.87], "Si81": [3.21, 9.35, 9.07], "Si82": [0.13, 4.29, 4.31], "Si83": [1.45, 7.29, 4.33], "Si84": [6.7, 8.83, 2.92], "Si85": [3.69, 1.57, 9.02], "Si86": [9.71, 1.98, 3.33], "Si87": [8.93, 9.93, 9.21], "Si88": [9.95, 3.58, 0.15], "Si89": [8.23, 4.39, 2.87], "Si90": [1.65, 5.39, 6.66], "Si91": [4.47, 3.08, 1.15], "Si92": [3.94, 4.32, 7.79], "Si93": [1.3, 3.11, 8.44], "Si94": [10.22, 1.64, 6.21], "Si95": [6.99, 10.07, 0.37], "Si96": [4.25, 1.71, 3.57], "Si97": [9.39, 8.5, 1.46], "Si98": [3.05, 5.73, 2.02], "Si99": [9.09, 7.19, 4.14], "Si100": [6.51, 7.19, 5.89], "Si101": [0.37, 1.46, 0.15], "Si102": [1.14, 0.17, 8.07], "Si103": [8.85, 5.76, 0.32], "Si104": [2.77, 6.66, 9.3], "Si105": [0.94, 7.31, 1.36], "Si106": [5.31, 7.75, 8.09], "Si107": [6.71, 4.64, 6.7], "Si108": [2.96, 9.94, 4.0], "Si109": [6.38, 4.36, 9.57], "Si110": [0.9, 7.96, 7.35], "Si111": [9.78, 5.19, 8.0], "Au112": [7.93, 2.86, 7.65]}}, "gap_in_hse06_ev": 4.48, "gap_in_r2scan_ev": 3.59, "levels": [{"charges": "0/−1", "above_valence_edge_in_hse06_ev": 1.0, "below_conduction_edge_in_hse06_ev": 3.47, "above_valence_edge_in_r2scan_ev": 0.6}, {"charges": "−1/−2", "above_valence_edge_in_hse06_ev": 1.92, "below_conduction_edge_in_hse06_ev": 2.56, "above_valence_edge_in_r2scan_ev": 1.33}, {"charges": "−2/−3", "above_valence_edge_in_hse06_ev": 2.31, "below_conduction_edge_in_hse06_ev": 2.17, "above_valence_edge_in_r2scan_ev": 1.81}], "vertical_levels": [{"from_charge": "0", "to_charge": "−1", "above_valence_edge_in_hse06_ev": 1.61, "below_conduction_edge_in_hse06_ev": 2.87}, {"from_charge": "−1", "to_charge": "0", "above_valence_edge_in_hse06_ev": 0.46, "below_conduction_edge_in_hse06_ev": 4.02}, {"from_charge": "−1", "to_charge": "−2", "above_valence_edge_in_hse06_ev": 2.88, "below_conduction_edge_in_hse06_ev": 1.6}, {"from_charge": "−2", "to_charge": "−1", "above_valence_edge_in_hse06_ev": 1.15, "below_conduction_edge_in_hse06_ev": 3.33}, {"from_charge": "−2", "to_charge": "−3", "above_valence_edge_in_hse06_ev": 3.39, "below_conduction_edge_in_hse06_ev": 1.08}, {"from_charge": "−3", "to_charge": "−2", "above_valence_edge_in_hse06_ev": 1.29, "below_conduction_edge_in_hse06_ev": 3.19}], "u_by_charge_in_hse06_ev": {"−1": 0.91, "−2": 0.39}, "states_in_hse06": [{"charge": "0", "unpaired_electrons": 1, "carriers": "on or beside the defect", "lowest_of_the_charges_tried_at_fermi_levels": "below 1.00 eV", "formation_energy_in_r2scan_ev": 9.01, "bonds_of_the_added_Au": "N at 1.91, N at 2.02, N at 2.04, N at 2.12 Å", "atoms_with_most_spin": [{"atom": "N35", "spin": 0.32, "from_the_added_atom_angstrom": 2.0, "bonds": "Si at 1.73, Si at 1.74, Au at 2.02 Å"}, {"atom": "N18", "spin": 0.25, "from_the_added_atom_angstrom": 2.1, "bonds": "Si at 1.67, Si at 1.70, Au at 2.12 Å"}, {"atom": "Au112", "spin": 0.22}], "other_minima": [{"uncorrected_energy_over_this_in_hse06_ev": 0.4, "unpaired_electrons": 3, "carriers": "some trapped elsewhere in the film"}, {"uncorrected_energy_over_this_in_hse06_ev": 0.73, "unpaired_electrons": 3, "carriers": "some away from the defect"}], "unpaired_electrons_tried_in_either_method": [1, 3], "starts": {"HSE06": 6, "r²SCAN": 17}, "largest_force_ev_per_angstrom": 0.007, "relaxed_positions_of_atoms_that_moved_over_0.15_angstrom": {"N17": [8.94, 1.19, 7.4], "N18": [7.28, 2.98, 9.56], "N35": [6.83, 3.11, 6.25], "N59": [8.19, 4.97, 7.47], "Si78": [8.5, -0.27, 6.66], "Au112": [8.25, 2.95, 7.68]}}, {"charge": "−1", "unpaired_electrons": 0, "carriers": "on or beside the defect", "lowest_of_the_charges_tried_at_fermi_levels": "above 1.00 eV and below 1.92 eV", "formation_energy_in_r2scan_ev": 9.6, "correction_included_in_hse06_ev": 0.02, "bonds_of_the_added_Au": "N at 1.92, N at 2.05, N at 2.06, N at 2.23 Å", "other_minima": [{"uncorrected_energy_over_this_in_hse06_ev": 0.18, "unpaired_electrons": 0}, {"uncorrected_energy_over_this_in_hse06_ev": 0.3, "unpaired_electrons": 2}], "unpaired_electrons_tried_in_either_method": [0, 2], "starts": {"HSE06": 3, "r²SCAN": 15}, "largest_force_ev_per_angstrom": 0.032, "relaxed_positions_of_atoms_that_moved_over_0.15_angstrom": {"N17": [8.93, 1.17, 7.42], "N18": [7.37, 3.01, 9.69], "N35": [6.87, 3.1, 6.16], "N47": [9.69, -0.07, 5.46], "N59": [8.21, 5.0, 7.42], "Si70": [5.31, 2.44, 6.38], "Si78": [8.49, -0.27, 6.66], "Si94": [10.15, 1.49, 6.2], "Au112": [8.28, 2.96, 7.65]}}, {"charge": "−2", "unpaired_electrons": 1, "carriers": "on or beside the defect", "lowest_of_the_charges_tried_at_fermi_levels": "above 1.92 eV and below 2.31 eV", "formation_energy_in_r2scan_ev": 10.93, "correction_included_in_hse06_ev": 0.41, "bonds_of_the_added_Au": "N at 1.92, N at 2.06, N at 2.14 Å", "atoms_with_most_spin": [{"atom": "N35", "spin": 0.32, "from_the_added_atom_angstrom": 2.1, "bonds": "Si at 1.69, Si at 1.69, Au at 2.14 Å"}, {"atom": "Au112", "spin": 0.31}, {"atom": "N17", "spin": 0.13, "from_the_added_atom_angstrom": 1.9, "bonds": "Si at 1.67, Si at 1.69, Au at 1.92 Å"}], "other_minima": [{"uncorrected_energy_over_this_in_hse06_ev": 0.13, "unpaired_electrons": 1}], "unpaired_electrons_tried_in_either_method": [1], "starts": {"HSE06": 2, "r²SCAN": 14}, "largest_force_ev_per_angstrom": 0.038, "relaxed_positions_of_atoms_that_moved_over_0.15_angstrom": {"N6": [10.19, 6.97, 7.83], "N17": [8.98, 1.15, 7.22], "N18": [7.03, 2.98, 9.88], "N35": [6.91, 3.1, 6.38], "N38": [6.82, 7.45, 7.66], "N47": [9.72, -0.12, 5.38], "N54": [7.03, 0.82, 1.21], "N59": [8.34, 5.45, 7.26], "N60": [5.17, 4.45, 0.43], "N61": [8.79, 9.13, 7.64], "Si70": [5.34, 2.48, 6.4], "Si73": [8.54, 7.37, 7.27], "Si78": [8.54, -0.37, 6.62], "Si94": [10.19, 1.47, 6.12], "Si107": [6.86, 4.73, 6.82], "Si109": [6.26, 4.42, 9.7], "Au112": [8.02, 2.55, 8.13]}}, {"charge": "−3", "unpaired_electrons": 0, "carriers": "on or beside the defect", "lowest_of_the_charges_tried_at_fermi_levels": "above 2.31 eV", "formation_energy_in_r2scan_ev": 12.74, "correction_included_in_hse06_ev": 1.2, "bonds_of_the_added_Au": "N at 1.99, N at 2.02, Si at 2.37, N at 2.38 Å", "other_minima": [{"uncorrected_energy_over_this_in_hse06_ev": 0.33, "unpaired_electrons": 0}], "unpaired_electrons_tried_in_either_method": [0, 2], "starts": {"HSE06": 2, "r²SCAN": 20}, "largest_force_ev_per_angstrom": 0.033, "relaxed_positions_of_atoms_that_moved_over_0.15_angstrom": {"N3": [0.24, -0.12, 9.6], "N6": [10.22, 6.89, 7.78], "N17": [9.17, 0.61, 7.81], "N18": [7.22, 2.93, 9.59], "N32": [10.11, 2.52, 5.0], "N35": [6.85, 3.2, 6.26], "N38": [6.77, 7.39, 7.63], "N47": [9.61, -0.09, 5.47], "N49": [7.21, 0.01, 9.37], "N59": [8.32, 5.43, 7.27], "N60": [5.28, 4.33, 0.39], "N61": [8.77, 8.94, 7.76], "Si70": [5.33, 2.51, 6.37], "Si73": [8.52, 7.28, 7.31], "Si78": [8.53, -0.61, 6.72], "Si82": [0.1, 4.17, 4.43], "Si87": [8.99, 10.03, 9.03], "Si88": [9.83, 3.47, 0.06], "Si94": [10.04, 1.45, 6.34], "Si107": [6.82, 4.77, 6.79], "Au112": [8.16, 2.3, 7.5]}}]}